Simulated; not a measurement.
{"formula": "NaErP2S6", "space_group": "P-1", "property": "relaxed structure and formation energy", "method": {"name": "r²SCAN", "program": "our DFT code", "known_error": "On compounds of trivalent lanthanides with 4f in the core in our tests, it missed measured volumes by 1.5% and five formation enthalpies by 0.1 eV per atom on average. Its competing phases and elements may have used one too. Put on one zero, their energies agreed within 0.13 meV per atom in nine of ten, but about one magnetic run in fifty ended in another state."}, "notes": ["A learned potential took the relaxation's first steps, and DFT finished it. No distortion of lower symmetry was looked for, except any that an order of spins or orbitals brings, so the crystal may be unstable against one.", "The hull is built from a list of measured and predicted phases of these elements, in the same method. Most of those were relaxed by a learned potential and then loosely by DFT, which in a few left the potential's cell as it was.", "A label such as P1 counts that element's sites, in the structure's order.", "Our list of phases has no other structure of this formula, so none was compared.", "Er is calculated as trivalent, with its 4f electrons held in the core, so their moment and levels are left out. Its PAW file is pslibrary's, regenerated with an added f projector that was set by agreement with VASP.", "Holding 4f in the core leaves false steps in formation energy from one lanthanide to the next. The energy above the hull mostly cancels these steps. A frozen 4f shell overstates the lanthanides' contraction. In our r²SCAN tests against measured cells, insulators' volumes were typically 2% too large with Pr or Nd and 1 to 2% too small with Dy to Tm, against 0.5% too large with Y, La or Lu.", "The gap in r²SCAN is usually too narrow, but the 4f levels that are left out, above all Pr's and Tb's, can really lie inside a wide gap, and make the real one narrower still."], "structure": {"cell": {"a": 6.901, "b": 7.11, "c": 9.154, "alpha": 86.94, "beta": 88.1, "gamma": 87.94}, "sites": [["Na", "2i", 0.032, 0.1039, 0.2235], ["Er", "2i", 0.4754, 0.6189, 0.2469], ["P", "2i", 0.1498, 0.5386, 0.5268], ["P", "2i", 0.4339, 0.8922, 0.9351], ["S", "2i", 0.1532, 0.5325, 0.7479], ["S", "2i", 0.1987, 0.7903, 0.4256], ["S", "2i", 0.2054, 0.7984, 0.0596], ["S", "2i", 0.3337, 0.3362, 0.4474], ["S", "2i", 0.3573, 0.3188, 0.0614], ["S", "2i", 0.3715, 0.0219, 0.7412]], "relaxed_in": "r²SCAN", "before_relaxation": {"source": "a calculated one from the Materials Project", "space_group": "P-1", "cell": {"a": 7, "b": 7.184, "c": 9.177, "alpha": 86.55, "beta": 87.95, "gamma": 87.72}, "sites": [["Na", "2i", 0.0283, 0.1028, 0.221], ["Er", "2i", 0.4784, 0.618, 0.2477], ["P", "2i", 0.1494, 0.5382, 0.5272], ["P", "2i", 0.4348, 0.893, 0.9352], ["S", "2i", 0.1522, 0.5326, 0.7489], ["S", "2i", 0.201, 0.7878, 0.4242], ["S", "2i", 0.2096, 0.7984, 0.0612], ["S", "2i", 0.3348, 0.3371, 0.4505], ["S", "2i", 0.3592, 0.3186, 0.0619], ["S", "2i", 0.3722, 0.0244, 0.741]]}}, "values": {"formation_energy_eV_per_atom": -1.081, "energy_above_hull_meV_per_atom": 0, "band_gap_eV": 2.92, "gap_is_direct": false, "least_direct_gap_eV": 3.0, "density_g_per_cm3": 3.3, "volume_Å3_per_atom": 22.4, "magnetic_order_without_4f_moments": "none", "dimensions_of_bonding": 3, "is_polar": false, "nearest_neighbours_Å": {"P–S": 2.01, "Er–S": 2.75, "Na–S": 2.86}, "neighbours": {"Na": "7 S at 2.86 to 3.49 Å [1 more S at 3.64 Å]", "Er": "8 S at 2.75 to 3.17 Å", "P1 and P2": "3 S at 2.01 to 2.04 Å and 1 P at 2.23 Å", "S1, S2 and S6": "1 P at 2.01 to 2.02 Å, 1 Er at 2.75 to 2.81 Å and 1 Na at 2.86 to 3.04 Å", "S3": "1 P at 2.03 Å, 1 Er at 2.80 Å and 2 Na at 2.91 and 3.15 Å", "S4": "1 P at 2.03 Å, 2 Er at 2.83 and 3.17 Å and 1 Na at 3.49 Å", "S5": "1 P at 2.04 Å, 2 Er at 2.95 and 3.03 Å and 1 Na at 3.06 Å"}, "shortest_distances_of_other_pairs_Å": {"Er–P": 3.38, "Na–P": 3.57}, "lowest_mixture_of_other_formulas": [{"formula": "ErPS4", "space_group": "P2_1/c", "share_of_atoms": 0.6, "formation_energy_eV_per_atom": -1.214, "structure_is_by_analogy": true}, {"formula": "Na4P2S6", "space_group": "C2/m", "share_of_atoms": 0.3, "formation_energy_eV_per_atom": -1.012, "structure_is_from": "the Materials Project"}, {"formula": "PS", "space_group": "P2_1/c", "share_of_atoms": 0.1, "formation_energy_eV_per_atom": -0.194, "structure_is_by_analogy": true}], "energy_above_that_mixture_meV_per_atom": -30}, "notes_on_the_results": {"notes": ["Through its 7 S, Na shares edges with 1 Na, 2 Er and 1 P, and corners with 5 Er and 5 P. Through its 8 S, Er shares edges with 2 Na, 2 Er and 3 P, and corners with 5 Na and 2 P. Through its 3 S, P1 shares edges with 2 Er, and corners with 3 Na. Through its 3 S, P2 shares edges with 1 Na and 1 Er, and corners with 2 Na and 2 Er.", "The formation energy is relative to bcc Na, hcp Er (taken without spin, though weak 5d moments would lower that metal by about 20 meV per atom in r²SCAN with 4f frozen), black P (measured enthalpies usually start from red P or else from white P, which lies higher) and orthorhombic S₈.", "The ErPS₄ in the mixture lies 12 meV per atom below a measured form, which is in space group I4_1/acd (COD 1534473).", "The PS in the mixture lies 30 meV per atom below a measured form, which is in space group C2/c (COD 2106562).", "The relaxed crystal is itself among the listed phases, one from the Materials Project, and the Materials Project or the COD lists a sample in its space group.", "No moments survive from a start with parallel spins.", "The band gap is indirect, from the zone-boundary point k = (0.5, 0.5, 0) to the zone-boundary point k = (0.5, 0, 0.5). The least direct gap lies at the zone-boundary point k = (0.5, 0.5, 0). Here k is in the reciprocal axes of the conventional cell."]}, "run_times": {"relaxation_and_ground_state": ["The learned potential PET-OMat, first guess at the structure, which DFT may not use (20 atoms): 9 s on 4 vCPUs (AMD EPYC).", "Our DFT code, r²SCAN single point, 2 runs (20 atoms): 8 s (24 k-points, spin-polarised) and 13 s (96 k-points) on 16 vCPUs (AMD EPYC).", "Our DFT code, r²SCAN relaxation (20 atoms, 24 k-points, 8 steps): 12 s on 16 vCPUs (AMD EPYC).", "Our DFT code, r²SCAN single point with band energies, 2 runs (20 atoms, 24 k-points): 13 s (bands at 68 k-points) and 25 s (bands at 107 k-points) on 16 vCPUs (AMD EPYC).", "Together these used 20 vCPU-minutes."]}}